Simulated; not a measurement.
{"formula": "Hf2CuC", "space_group": "Cmcm", "property": "relaxed structure and formation energy", "method": {"name": "r²SCAN", "program": "dft", "known_error": "On alloys and other crystals with few anions or none in our tests, it missed measured formation enthalpies by 0.05 eV per atom and volumes by 1.5% on average. Its competing phases and elements may have used any of our builds. Put on one zero, their energies agreed within 0.13 meV per atom in nine of ten, but about one magnetic run in fifty ended in another state."}, "notes": ["The values with spin–orbit coupling rest on a further run, with no atom moved. All the others leave it out.", "The hull is built from a list of measured and predicted phases of these elements, in the same method. Most of those were relaxed by a learned potential and then loosely by DFT, which in a few left the potential's cell as it was.", "In our tests the cohesive energies of 22 transition metals missed by 0.4 eV per atom on average, and a compound carries its elements' errors in proportion.", "The states at the Fermi level are averaged over about 0.1 eV.", "A label such as Hf1 counts that element's sites, in the structure's order.", "The formation energy is relative to hcp Hf, fcc Cu and graphite.", "Our list of phases has no other structure of this formula, so none was compared."], "values": {"formation_energy_eV_per_atom": -0.605, "energy_above_hull_meV_per_atom": 51, "cohesive_energy_eV_per_atom": 6.66, "band_gap_eV": 0.0, "states_at_fermi_level_per_eV_per_atom": 0.47, "unenhanced_sommerfeld_coefficient_mJ_per_K2_per_mol_of_atoms": 1.11, "density_g_per_cm3": 12.03, "volume_Å3_per_atom": 14.93, "magnetic_order": "none", "formation_energy_with_spin_orbit_eV_per_atom": -0.608, "band_gap_with_spin_orbit_eV": 0.0, "states_at_fermi_level_with_spin_orbit_per_eV_per_atom": 0.47, "dimensions_of_bonding": 3, "is_polar": false, "nearest_neighbours_Å": {"Hf–C": 2.27, "Cu–Cu": 2.62}, "neighbours": {"Hf1": "2 C at 2.28 Å (90° apart), 6 Cu (2 at 2.76 and 4 at 2.93 Å) and 7 Hf (1 at 3.20, 2 at 3.23 and 4 at 3.32 Å)", "Hf2": "4 C at 2.27 Å, 1 Cu at 2.74 Å and 11 Hf at 3.10 to 3.32 Å", "Cu": "4 Cu (2 at 2.62 and 2 at 3.23 Å) and 7 Hf (1 at 2.74, 2 at 2.76 and 4 at 2.93 Å)", "C": "6 Hf (4 at 2.27 and 2 at 2.28 Å) [CHf₆ octahedron, angles 86 to 94°]"}, "lowest_mixture_of_other_formulas": [{"formula": "Hf6C5", "space_group": "C2/m", "share_of_atoms": 0.5, "formation_energy_eV_per_atom": -1.04, "structure_is_from": "Alexandria"}, {"formula": "Hf7Cu10", "space_group": "Cmce", "share_of_atoms": 0.386, "formation_energy_eV_per_atom": -0.19, "structure_is_from": "the Materials Project"}, {"formula": "Hf3CuC", "space_group": "Cmcm", "share_of_atoms": 0.114, "formation_energy_eV_per_atom": -0.556, "structure_is_from": "Alexandria"}], "energy_above_that_mixture_meV_per_atom": 51}, "structure": {"cell": {"a": 3.225, "b": 16.367, "c": 4.526}, "sites": [["Hf", "4c", 0, 0.0965, 0.25], ["Hf", "4c", 0, 0.2923, 0.25], ["Cu", "4c", 0, 0.4599, 0.25], ["C", "4c", 0, 0.6948, 0.25]], "relaxed_in": "r²SCAN", "before_relaxation": {"source": "a guess, made by putting other elements into a known structure and scaling its cell", "space_group": "Cmcm", "cell": {"a": 3.209, "b": 17.223, "c": 4.589}, "sites": [["Hf", "4c", 0, 0.1079, 0.25], ["Hf", "4c", 0, 0.2886, 0.25], ["Cu", "4c", 0, 0.4567, 0.25], ["C", "4c", 0, 0.6967, 0.25]]}}, "notes_on_the_results": {"notes": ["DFT reaches this structure both by itself and after a learned potential has taken the relaxation's first steps. No distortion of lower symmetry was looked for, except any that an order of spins or orbitals brings, so the crystal may be unstable against one.", "Through its 2 C, Hf1 shares an edge with 1 Hf, and corners with 8 Hf (Hf–C–Hf 90 to 180°). Through its 4 C, Hf2 shares edges with 5 Hf, and corners with 10 Hf (Hf–C–Hf 91 to 180°). That count leaves out Cu.", "No lower state came from starting with parallel or opposed spins."]}, "run_times": {"relaxation_and_ground_state": ["The learned potential PET-MAD, first guess at the structure, which DFT may not use (8 atoms): 12 s on 4 vCPUs (AMD EPYC).", "r²SCAN single point, 10 runs (8 atoms): from 12 s (336 k-points, spin-polarised, light settings) to 27 s (720 k-points) on 4 vCPUs (AMD EPYC), summing to 2.8 min.", "r²SCAN single point, 2 runs (16 atoms, 168 k-points, spin-polarised, light settings): 20 to 22 s each on 16 vCPUs (AMD EPYC).", "r²SCAN relaxation (8 atoms, 336 k-points, 5 steps): 12 s on 16 vCPUs (AMD EPYC).", "r²SCAN relaxation (8 atoms, 120 k-points, 6 steps): 17 s on 4 vCPUs (AMD EPYC).", "r²SCAN single point with band energies (8 atoms, 384 k-points, bands at 292 k-points): 11 s on 16 vCPUs (AMD EPYC).", "r²SCAN single point with density of states (8 atoms, 189 k-points, 1,512-point k-mesh for the density of states): 11 s on 16 vCPUs (AMD EPYC).", "r²SCAN+SOC single point with density of states (8 atoms, 189 k-points, 1,512-point k-mesh for the density of states): 32 s on 16 vCPUs (AMD EPYC).", "Together these used 42 vCPU-minutes."]}}